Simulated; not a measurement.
{"formula": "SrMgB2O5", "space_group": "P2_1/c", "property": "electric field gradients and quadrupole couplings", "method": {"name": "r²SCAN", "program": "dft", "known_error": "In our tests on 74 crystals, 83 quadrupole couplings of various elements lay typically 10% from the measured ones, and within 25% four times in five, though small ones can be far off."}, "notes": ["The gradients are for atoms at rest. Vzz is the tensor's principal value of largest size. A coupling is the size of eQVzz/h, for the isotope's tabulated quadrupole moment Q (Stone, IAEA, INDC(NDS)-0833, 2021). A site's number counts its element's sites in the structure's order.", "The remaining notes are on the crystal's structure and ground state.", "The gap in r²SCAN is typically 20 to 30% too narrow, by our tests."], "caution": "Some of these results are doubtful; see the notes after them.", "values": {"sites": {"Sr": {"Vzz_1e21_V_per_m2": -4.53, "asymmetry": 0.92, "isotope": "87Sr", "quadrupole_coupling_size_MHz": 33.4, "highest_NQR_line_MHz": 5.16}, "Mg": {"Vzz_1e21_V_per_m2": 1.82, "asymmetry": 0.52, "isotope": "25Mg", "quadrupole_coupling_size_MHz": 8.74, "highest_NQR_line_MHz": 2.5}, "B1": {"Vzz_1e21_V_per_m2": 2.67, "asymmetry": 0.43, "Vzz_axis": "at 89° to its shortest bond (to O)", "isotope": "11B", "quadrupole_coupling_size_MHz": 2.62, "highest_NQR_line_MHz": 1.35}, "B2": {"Vzz_1e21_V_per_m2": 2.55, "asymmetry": 0.48, "Vzz_axis": "at 90° to its shortest bond (to O)", "isotope": "11B", "quadrupole_coupling_size_MHz": 2.5, "highest_NQR_line_MHz": 1.3}, "O1": {"Vzz_1e21_V_per_m2": -6.61, "asymmetry": 0.61, "isotope": "17O", "quadrupole_coupling_size_MHz": 4.09, "highest_NQR_line_MHz": 1.15}, "O2": {"Vzz_1e21_V_per_m2": -6.74, "asymmetry": 0.53, "isotope": "17O", "quadrupole_coupling_size_MHz": 4.17, "highest_NQR_line_MHz": 1.19}, "O3": {"Vzz_1e21_V_per_m2": 8.31, "asymmetry": 0.45, "isotope": "17O", "quadrupole_coupling_size_MHz": 5.14, "highest_NQR_line_MHz": 1.49}, "O4": {"Vzz_1e21_V_per_m2": -6.83, "asymmetry": 0.61, "isotope": "17O", "quadrupole_coupling_size_MHz": 4.23, "highest_NQR_line_MHz": 1.19}, "O5": {"Vzz_1e21_V_per_m2": -6.12, "asymmetry": 0.97, "isotope": "17O", "quadrupole_coupling_size_MHz": 3.79, "highest_NQR_line_MHz": 1.01}}}, "structure": {"cell": {"a": 6.466, "b": 5.333, "c": 12.036, "beta": 102.59}, "sites": [["Sr", "4e", 0.1852, 0.1097, 0.1905], ["Mg", "4e", 0.347, 0.5857, 0.3945], ["B", "4e", 0.183, 0.0904, 0.4325], ["B", "4e", 0.3558, 0.6334, 0.1172], ["O", "4e", 0.1281, 0.1817, 0.8845], ["O", "4e", 0.1514, 0.6226, 0.8699], ["O", "4e", 0.2849, 0.082, 0.5493], ["O", "4e", 0.3774, 0.6036, 0.2303], ["O", "4e", 0.3978, 0.6493, 0.5666]], "relaxed_in": "r²SCAN", "starting_structure": "a calculated one from the Materials Project"}, "ground_state": {"method": "r²SCAN", "program": "dft", "energy_above_hull_meV_per_atom": 0, "magnetic_order": "none"}, "notes_on_the_results": {"notes": ["By Löwdin's projections, B1's p orbital along the axis of Vzz holds 0.54 electrons, and the two across it 0.64 each on average; B2's p orbital along the axis of Vzz holds 0.55 electrons, and the two across it 0.64 each on average. These counts move charge from anions to cations, so they compare only between sites with like neighbours, and to about 0.03 electron. In our tests an imbalance of under 0.2 electron followed the gradient poorly.", "Where the asymmetry is near 1, Vzz's sign and axis say little."]}, "run_times": {"this_property": ["r²SCAN single point with electric field gradients (36 atoms, 96 k-points): 16 s on 16 vCPUs (AMD EPYC).", "r²SCAN single point (36 atoms, 96 k-points): 20 s on 16 vCPUs (AMD EPYC).", "Together these used 9.6 vCPU-minutes."]}}